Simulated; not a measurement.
{"formula": "TiVW", "space_group": "P4/nmm", "property": "electric field gradients and quadrupole couplings", "method": {"name": "r²SCAN", "program": "dft", "known_error": "In our tests on 74 crystals, none a known magnet or with a U, 83 quadrupole couplings lay typically 10% from the measured ones, but small ones can be far off, and in four salts with nearly degenerate d orbitals Fe's Mössbauer splittings were mostly 1.6 to 3 times too large."}, "notes": ["The gradients are for atoms at rest. Vzz is the tensor's principal value of largest size. A coupling is the size of eQVzz/h, for the isotope's tabulated quadrupole moment Q (Stone, IAEA, INDC(NDS)-0833, 2021).", "Spin–orbit coupling is left out, which can move the gradients at and beside W. In our tests it moved some heavy elements' by next to nothing, and Bi's in Bi₂Se₃ by over half.", "We haven't compared a gradient at W with measurement, so the known error doesn't cover it.", "The gradients are those of the magnetic state, whose order, uneven filling of the orbitals or slight distortion can give a site a gradient or an asymmetry that the structure's symmetry forbids. Where it makes a site's atoms differ, the largest is given. An NQR line leaves out the hyperfine field of that order, which would split it.", "The remaining notes are on the crystal's structure and ground state.", "r²SCAN can give a metal moments that are too large, or that the real one lacks, and can choose the wrong order."], "caution": "Some of these results are doubtful; see the notes after them.", "values": {"sites": {"Ti": {"Vzz_1e21_V_per_m2": -0.03}, "V": {"Vzz_1e21_V_per_m2": -0.49, "asymmetry": 0.0, "Vzz_axis": "along c", "isotope": "51V", "quadrupole_coupling_size_MHz": 0.618, "highest_NQR_line_MHz": 0.132}, "W": {"Vzz_1e21_V_per_m2": 8.79, "asymmetry": 0.0}}}, "structure": {"origin_choice": 2, "cell": {"a": 3.113, "c": 9.509}, "sites": [["Ti", "2c", 0.25, 0.25, 0.1007], ["V", "2c", 0.25, 0.25, 0.4194], ["W", "2c", 0.25, 0.25, 0.732]], "relaxed_in": "r²SCAN", "starting_structure": "a calculated one from the Alexandria database"}, "ground_state": {"method": "r²SCAN", "program": "dft", "energy_above_hull_meV_per_atom": 77, "magnetic_order": "antiferromagnetic"}, "notes_on_the_results": {"notes": ["By Löwdin's projections, V's d orbitals hold 3.97 electrons, and dxy + dx²−y² − (dxz + dyz)/2 − dz² is +0.03, with z along the axis of Vzz. These counts move charge from anions to cations, so they compare only between sites with like neighbours, and to about 0.03 electron. A positive imbalance makes Vzz more positive, but uneven p orbitals, which aren't counted, often outweigh it.", "At Ti and W, a coarser mesh of k-points may change the gradient by up to a quarter, or by 0.04 × 10²¹ V/m² where it is small.", "At Ti the asymmetry comes out as 0.00, and 49Ti's coupling and highest NQR line as 0.158 and 0.034 MHz. Only Vzz is given as a value, and it shows only that the gradient is near zero, since in a metal so small a one may be mostly the k-mesh's noise."]}, "run_times": {"this_property": ["r²SCAN single point with electric field gradients, 2 runs (12 atoms, spin-polarised): 33 s (484 k-points) and 58 s (1,024 k-points) on 16 vCPUs (Intel Xeon).", "r²SCAN single point (12 atoms, 484 k-points, spin-polarised): 45 s on 16 vCPUs (Intel Xeon).", "Together these used 36 vCPU-minutes."]}}